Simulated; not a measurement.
{"formula": "HfFePtAl", "space_group": "F-43m", "property": "magnetocrystalline anisotropy and orbital moments", "method": {"name": "r²SCAN with spin–orbit coupling, in the projected form, by second variation, summed by tetrahedra", "program": "dft", "known_error": "On 20 ferromagnetic metals in our tests, given their measured structures and orders, it had the measured easy direction for 16 and the anisotropy constant within a factor of two for 10, but another order can reverse its sign. r²SCAN has no unique form for spins that can tilt. On 60 random magnets with small cells, in the DFT code but with smearing, older PAW data and coarser k-meshes, the spin–orbit part in its multicollinear form, which we trust less, differed from the projected form's by a median of 21%, and had the other sign for 6. In the projected form, second variation came within 10% of self-consistent runs for 56 of the 58 of those that had both."}, "notes": ["With so heavy an element, second variation can be a third off a self-consistent result.", "The anisotropy is for 0 K, and includes the dipolar energy. We haven't tested the orbital moments against measurements.", "The remaining notes are on the crystal's structure and ground state.", "r²SCAN puts the magnetic metals Cr, Fe and Co too low in energy beside many of their compounds, so one that has been made can seem unstable, most of all where that element is among its competing phases.", "r²SCAN can give a metal moments that are too large, or that the real one lacks, and can choose the wrong order."], "caution": "The crystal's structure or ground state is in some doubt; see the notes after the results.", "structure": {"cell": {"a": 6.252}, "sites": [["Hf", "4a", 0, 0, 0], ["Fe", "4c", 0.25, 0.25, 0.25], ["Pt", "4d", 0.75, 0.75, 0.75], ["Al", "4b", 0.5, 0.5, 0.5]], "relaxed_in": "r²SCAN", "starting_structure": "a calculated one from the Open Quantum Materials Database"}, "values": {"anisotropy_constant_MJ_per_m3": -3.3, "anisotropy_energy_meV_per_magnetic_atom": -1.3, "easy_plane_at_right_angles_to": "c", "direction_is_clear_of_the_k_point_error": true, "orbital_moments_μB": {"spins along c": {"Fe": 0.03, "Pt": 0.029}, "spins along a": {"Fe": 0.03, "Pt": 0.008}}}, "ground_state": {"method": "r²SCAN", "program": "dft", "energy_above_hull_meV_per_atom": 114, "magnetic_order": "antiferromagnetic"}, "notes_on_the_results": {"notes": ["In the calculated order, spins are opposed in 2/3 of the Fe–Fe pairs at 4.42 Å and in none at 6.25 Å. The real crystal's pattern can be another.", "Spin–orbit coupling is added to the collinear state by second variation. In r²SCAN the spin moments within atomic spheres are Fe ±1.93, Pt ±0.07 μB.", "The spins lie in the plane at right angles to c. Along c they cost 1.26 meV per magnetic atom more, so K = −3.30 MJ/m³, to within about 0.11 from the k-points and how they are summed. The order has less symmetry than the crystal, and this is for the domain whose spins are reversed by the shortest step along [011] and kept by that along [110].", "In meV per magnetic atom, the energy along a less that along c is made of −1.25 from spin–orbit coupling in second variation with smearing, +0.00 from removing the smearing and −0.01 from the dipolar fields between the atoms (without a sample's shape). Half the change in each element's spin–orbit energy is Hf +0.07, Fe −0.06, Pt −1.14, Al +0.00. That splits what two elements cause together equally between them, and would add up to the first part if second order were exact.", "Orbital moments are means over a site's atoms, projected on orthogonalised (Löwdin) atomic orbitals, in second variation, and positive where parallel to the atom's spin.", "The dipolar part is summed over the spin density of the run without spin–orbit coupling. It leaves out each atom's field on itself, taking an atom to be all the points that lie nearest to it.", "In its projected form, r²SCAN sees the spin density only along the direction that is being tested, so a tilt of the spins away from that direction has no exchange field.", "The finest k-mesh has 3,456 points. The directions' energies are summed on it by tetrahedra, which have no smearing but converge more slowly with the k-mesh. The density, the spin and orbital moments and the elements' shares have a Gaussian smearing of 0.1 eV. The PAW data and the cutoff, of 627 eV, are the defaults of the DFT code.", "The remaining notes are on the crystal's structure and ground state.", "In its magnetic order, a distortion strains the crystal by up to 0.2%, which is averaged out in the structure that is given."]}, "run_times": {"this_property": ["r²SCAN single point (8 atoms, 432 k-points, spin-polarised): 87 s on 4 vCPUs (Intel Xeon).", "NumPy and SciPy, dipolar sum over the spin density: 8 s on 4 vCPUs (Intel Xeon).", "r²SCAN single point with force-theorem magnetic anisotropy, continued from the converged state (8 atoms, 432 k-points, 3,456-point k-mesh for the non-self-consistent bands, spin-polarised): 14 min on 4 vCPUs (Intel Xeon).", "Together these used 63 vCPU-minutes."]}}